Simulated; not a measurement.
{"formula": "BaTb2Mn2O7", "space_group": "C2/m", "property": "relaxed structure and formation energy", "method": {"name": "r²SCAN+U (U = 1.7 eV on Mn)", "program": "our DFT code", "known_error": "On oxides and halides with a U in our tests, it missed measured formation enthalpies by 0.03 eV per atom and volumes by 1% on average. Its competing phases and elements may have used any of our builds. Put on one zero, their energies agreed within 0.13 meV per atom in nine of ten, but about one magnetic run in fifty ended in another state."}, "notes": ["A learned potential took the relaxation's first steps, and DFT finished it. No distortion of lower symmetry was looked for, except any that an order of spins or orbitals brings, so the crystal may be unstable against one.", "The hull is built from a list of measured and predicted phases of these elements, in the same method. Most of those were relaxed by a learned potential and then loosely by DFT, which in a few left the potential's cell as it was.", "The energies of the metals with a U, and of O₂, F₂ and Cl₂, each have a shift that is fitted to measured formation enthalpies.", "The states at the Fermi level are averaged over about 0.1 eV.", "A label such as O1 counts that element's sites, in the structure's order.", "Tb is calculated as trivalent, with its 4f electrons held in the core, so their moment and levels are left out. Its PAW file is pslibrary's, regenerated with an added f projector that was set by agreement with VASP.", "r²SCAN+U can choose the wrong magnetic order, or give one to a crystal that really has none."], "caution": "Some of these results are doubtful; see the notes after them.", "values": {"formation_energy_eV_per_atom": -3.044, "energy_above_hull_meV_per_atom": 14, "band_gap_eV": 0.0, "states_at_fermi_level_per_eV_per_atom": 0.09, "unenhanced_sommerfeld_coefficient_mJ_per_K2_per_mol_of_atoms": 0.2, "density_g_per_cm3": 7.38, "volume_Å3_per_atom": 12.69, "magnetic_order_without_4f_moments": "ferromagnetic", "kind_of_order_is_decided_in_this_method": false, "net_moment_without_4f_moments_μB_per_formula_unit": 8.0, "dimensions_of_bonding": 3, "is_polar": false, "nearest_neighbours_Å": {"Mn–O": 1.96, "Tb–O": 2.19, "Ba–O": 2.68}, "neighbours": {"Ba": "12 O at 2.68 to 3.20 Å [BaO₁₂ cuboctahedron]", "Tb": "8 O (7 at 2.19 to 2.57 and 1 at 3.06 Å) [1 more O at 3.38 Å]", "Mn": "6 O at 1.96 to 2.16 Å [MnO₆ octahedron, angles 80 to 99°]", "O1, O2 and O4": "2 Mn at 1.96 to 1.98 Å (155 to 176° apart), 2 Tb at 2.38 to 2.45 Å and 2 Ba at 2.88 to 3.20 Å", "O3": "2 Mn at 2.00 Å (176° apart), 2 Tb at 2.42 Å and 2 Ba at 2.76 Å", "O5": "2 Mn at 2.06 Å (172° apart) and 4 Ba at 2.68 to 2.91 Å", "O6": "1 Mn at 2.16 Å and 4 Tb (3 at 2.19 to 2.57 and 1 at 3.06 Å)"}, "shortest_distances_of_other_pairs_Å": {"Tb–Mn": 3.1, "Ba–Mn": 3.43, "Tb–Tb": 3.57, "Ba–Tb": 3.63, "Ba–Ba": 3.83, "Mn–Mn": 3.85}, "lowest_mixture_of_other_formulas": [{"formula": "BaTbMn2O5", "space_group": "P4/nmm", "share_of_atoms": 0.321, "formation_energy_eV_per_atom": -2.844, "structure_is_from": "the Materials Project"}, {"formula": "TbMnO3", "space_group": "Pnma", "share_of_atoms": 0.238, "formation_energy_eV_per_atom": -3.055, "structure_is_from": "the Materials Project"}, {"formula": "Ba8Mn8O23", "space_group": "Amm2", "share_of_atoms": 0.232, "formation_energy_eV_per_atom": -2.551, "structure_is_from": "the Materials Project"}, {"formula": "Tb2O3", "space_group": "Ia-3", "share_of_atoms": 0.208, "formation_energy_eV_per_atom": -3.953, "structure_is_from": "the Materials Project"}], "energy_above_that_mixture_meV_per_atom": 14}, "measured": ["Measured: volume 12.66 Å³/atom (diffraction)."], "structure": {"cell": {"a": 5.582, "b": 19.807, "c": 5.508, "beta": 89.98}, "sites": [["Ba", "4i", 0.2418, 0, 0.2536], ["Tb", "8j", 0.2243, 0.1831, 0.2685], ["Mn", "8j", 0.2456, 0.3964, 0.2457], ["O", "4g", 0, 0.1073, 0], ["O", "4g", 0, 0.3744, 0], ["O", "4h", 0, 0.1005, 0.5], ["O", "4h", 0, 0.3825, 0.5], ["O", "4i", 0.2785, 0, 0.7619], ["O", "8j", 0.1784, 0.21, 0.7225]], "relaxed_in": "r²SCAN+U (U = 1.7 eV on Mn)", "before_relaxation": {"source": "a calculated one from the Materials Project", "space_group": "C2/m", "cell": {"a": 5.669, "b": 19.923, "c": 5.603, "beta": 90.01}, "sites": [["Ba", "4i", 0.2413, 0, 0.2541], ["Tb", "8j", 0.2227, 0.1832, 0.2731], ["Mn", "8j", 0.2451, 0.3959, 0.2447], ["O", "4g", 0, 0.1085, 0], ["O", "4g", 0, 0.3725, 0], ["O", "4h", 0, 0.1, 0.5], ["O", "4h", 0, 0.3818, 0.5], ["O", "4i", 0.28, 0, 0.7644], ["O", "8j", 0.175, 0.2105, 0.7165]]}}, "notes_on_the_results": {"notes": ["Through its 12 O, Ba shares faces with 4 Ba, 2 Tb and 8 Mn, and corners with 4 Ba and 8 Tb. Through its 8 O, Tb shares faces with 1 Ba, 2 Tb and 3 Mn, edges with 2 Tb and 1 Mn, and corners with 4 Ba, 6 Tb and 1 Mn. Through its 6 O, Mn shares faces with 4 Ba and 3 Tb, an edge with 1 Tb, and corners with 1 Tb and 5 Mn (Mn–O–Mn 155 to 176°).", "The formation energy is relative to bcc Ba, hcp Tb (with weak ferromagnetic 5d moments in r²SCAN+U; another order or stacking of that metal may lie slightly lower), Mn's fitted energy and O₂'s fitted energy.", "Another structure of this formula, one from the Materials Project in space group I4/mmm, lies 26 meV per atom above the crystal.", "The relaxed crystal is itself among the listed phases, one from the Materials Project, and the Materials Project or the COD lists a sample in its space group.", "Formation energies here have false steps from one lanthanide to the next. In our tests against measurement, and relative to La₂O₃, the sesquioxides in plain r²SCAN are bound too weakly by 0.4 eV for each Pr, 0.25 for Nd and 0.1 for Sm, and too strongly for Tb to Tm. The steps are smaller in alloys. The energy above the hull mostly cancels these steps. These calculations overstate the lanthanides' contraction.", "The magnetic order is undecided, since the lowest states are too close to rank with confidence.", "Occupations of the d shells' natural orbitals, out of 1 for each spin, with U = 1.7 eV on Mn: Mn, majority 1.00, 0.99 × 2, 0.83, 0.70 and minority 0.19, 0.17, 0.08, 0.07 × 2.", "The electrons with a U may settle in several states, and this is the lowest that a search found in this cell.", "The crystal comes out as a metal with its U, which suits insulators: a U favours moments, and an order of charges or orbitals that would open a gap can be missed.", "In r²SCAN+U, opposed spins were also started from a structure in which octahedra of Mn had been given a Jahn–Teller distortion. Of those four starts, the lowest that still had large spins opposed to each other relaxes to a state that is antiferromagnetic, and lies 96 meV per Mn above the ground state. From there, the ground state's own order relaxes to no clearly lower state.", "r²SCAN+U can leave a compound of trivalent Mn without a gap, and in another magnetic order, where the real one is an insulating antiferromagnet."]}, "run_times": {"relaxation_and_ground_state": ["The learned potential PET-OMat, first guess at the structure, which DFT may not use (24 atoms): 9 s on 4 vCPUs (AMD EPYC).", "Our DFT code, r²SCAN+U single point, 3 runs (24 atoms, spin-polarised): from 10 s to 25 s (both of those: 24 k-points, light settings) on 4 vCPUs, summing to 59 s.", "Our DFT code, r²SCAN+U single point, 2 runs (24 atoms, spin-polarised): 3 s (32 k-points) and 5 s (320 k-points) on one H100 GPU.", "Our DFT code, r²SCAN+U single point, 32 runs (spin-polarised): from 16 s to 2.1 min (both of those: 24 atoms, 96 k-points, light settings) on 16 vCPUs, summing to 30 min.", "Our DFT code, r²SCAN+U search for the lowest filling of the orbitals, 2 runs (24 atoms, 10 k-points, spin-polarised, light settings): 24 to 46 s each on 4 vCPUs.", "Our DFT code, r²SCAN+U relaxation, 3 runs (spin-polarised): from 6 s (24 atoms, 128 k-points, 6 steps) to 12 s (48 atoms, 160 k-points, 6 steps) on one H100 GPU, summing to 25 s.", "Our DFT code, r²SCAN+U relaxation, 7 runs (24 atoms, spin-polarised): from 28 s (64 k-points, 3 steps) to 3.5 min (320 k-points, 5 steps) on 16 vCPUs, summing to 13 min.", "Our DFT code, r²SCAN+U single point with band energies (24 atoms, 320 k-points, bands at 232 k-points, spin-polarised): 7 s on one H100 GPU.", "Our DFT code, r²SCAN+U single point with band energies (24 atoms, 320 k-points, bands at 5 k-points, spin-polarised): 67 s on 16 vCPUs (AMD EPYC).", "Together these used 12 vCPU-hours and 40 s of an H100."]}}